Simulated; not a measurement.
{"formula": "TlYZnS3", "space_group": "Cmcm", "property": "band gap", "method": {"name": "HSE06, without phonons or spin–orbit coupling, but for the values that name the coupling", "program": "dft", "known_error": "In our tests on 56 compounds of Tl, Pb or Bi, HSE06 without spin–orbit coupling missed the measured gap by 0.5 eV on average, and was usually too wide."}, "notes": ["HSE06's band edges were sought on its k-mesh, at points where the ground state's bands lie at or near their edges, and where its own levels pointed to a narrower gap. So a place that symmetry doesn't fix is usually taken from those bands, and is only rough.", "The change that spin–orbit coupling makes to the gap is from HSE06 made self-consistent with it.", "In our tests on 16 gaps under 4 eV, HSE06 with the coupling was 0.2 eV narrower than measured on average, and it can be 1 eV narrower in an ionic crystal.", "Coordinates of k are in the reciprocal axes of the conventional cell."], "structure": {"cell": {"a": 3.965, "b": 14.213, "c": 10.562}, "sites": [["Tl", "4c", 0, 0.2535, 0.25], ["Y", "4a", 0, 0, 0], ["Zn", "4c", 0, 0.5385, 0.25], ["S", "4c", 0, 0.9406, 0.25], ["S", "8f", 0, 0.3762, 0.5649]], "relaxed_in": "r²SCAN", "starting_structure": "a calculated one from the Open Quantum Materials Database"}, "values": {"band_gap_eV": 3.16, "gap_type": "indirect", "valence_top_at": "zone-boundary point k = (0, 1, 0)", "conduction_bottom_at": "near k = (0.5, 0.5, 0.42)", "least_direct_gap_eV": 3.28, "least_direct_gap_at": "zone-boundary point k = (0, 1, 0)", "band_gap_with_spin_orbit_eV": 2.93, "least_direct_gap_with_spin_orbit_eV": 3.18}, "ground_state": {"method": "r²SCAN", "program": "dft", "energy_above_hull_meV_per_atom": 47, "band_gap_eV": 2.75, "band_gap_with_spin_orbit_eV": 2.5, "magnetic_order": "none"}, "run_times": {"this_property": ["HSE06 single point with band energies, 2 runs (12 atoms, bands at 2 k-points): 15 s (20 k-points) and 32 s (48 k-points) on 16 vCPUs (Intel Xeon).", "HSE06+SOC single point with band energies (12 atoms, 20 k-points, bands at 2 k-points): 2.0 min on 16 vCPUs (Intel Xeon).", "Together these used 44 vCPU-minutes."]}}